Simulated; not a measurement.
{"formula": "RhPt2Ge3", "space_group": "R-3c", "property": "Bader charges", "method": {"name": "r²SCAN, with Bader's analysis of the density", "program": "our DFT code", "known_error": "In our tests on over 100 crystals, our DFT code's and VASP's mean charges of an element differed by 0.01 e in the median, and by about 0.3 e at most, in perchlorates, where our DFT code's match a calculation with all the electrons."}, "notes": ["A Bader charge is not an oxidation state: in a salt it's usually smaller, and in an alloy it also counts how the atoms share the space.", "Our own script averages the atoms' charges, and gives any maximum of the density on a bond between two like atoms of a non-metal or metalloid to those atoms.", "Electrons between the atoms, as in an electride, count as an atom's unless the density has a maximum there.", "The values leave out spin–orbit coupling."], "values": {"mean_charges_e": {"Rh": -0.39, "Pt": -0.68, "Ge": 0.58}, "mean_basin_volumes_Å3": {"Rh": 17.3, "Pt": 19.8, "Ge": 14.4}}, "structure": {"cell": {"a": 6.536, "c": 16.231}, "sites": [["Rh", "6b", 0, 0, 0], ["Pt", "12c", 0, 0, 0.1672], ["Ge", "18e", 0.3399, 0, 0.25]], "relaxed_in": "r²SCAN", "starting_structure": "a calculated one from the Alexandria database"}, "ground_state": {"method": "r²SCAN", "program": "our DFT code", "energy_above_hull_meV_per_atom": 77, "magnetic_order": "none"}, "run_times": {"this_property": ["Our DFT code, r²SCAN single point with Bader charges (12 atoms, 432 k-points): 51 s on 4 vCPUs (Intel Xeon)."]}}